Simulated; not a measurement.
{"formula": "RbBe2PuCl8", "space_group": "R-3", "property": "refractive index and optical absorption", "method": {"name": "r²SCAN+rVV10 by independent particles, moved to HSE06's gap, without excitons, local fields, phonons or spin–orbit coupling", "program": "dft", "known_error": "We have no test on magnets, and in our tests on 54 other crystals with direct gaps over 1.2 eV, it missed the refractive index measured below the gap by 3% on average."}, "notes": ["Spin–orbit coupling, which is left out, splits a partly filled f shell, and may change the gap and this spectrum markedly.", "The onsets share the error of HSE06's gap. We have no test on such magnets, and in our tests on four magnetic dioxides of actinides HSE06 missed the measured gap by 0.3 eV on average.", "Coordinates of k are in the reciprocal axes of the conventional cell.", "The remaining notes are on the crystal's structure and ground state.", "A partly filled 5f shell has several states in r²SCAN, and a calculation can end in one that is up to 0.1 eV per atom above the lowest, with another gap and another ranking of the magnetic orders.", "r²SCAN puts the filled 5f levels of plutonium too high and the empty ones too low, so the real gap may be much wider than r²SCAN's, as it was by 1.5 to 2 eV in our tests of three dioxides.", "With spin–orbit coupling a gap in r²SCAN+rVV10 is usually too narrow, so it needn't be nearer the real one than the gap without.", "r²SCAN+rVV10 can choose the wrong magnetic order, or give one to a crystal that really has none."], "caution": "Some of these results are doubtful; see the notes after them.", "values": {"refractive_index_at_long_wavelengths": 1.68, "electronic_permittivity": 2.83, "refractive_index_at_589_nm": 1.7, "refractive_index_at_589_nm_by_polarisation": {"across c": 1.7, "along c": 1.71}, "birefringence_at_long_wavelengths": 0.013, "birefringence_at_589_nm": 0.015, "abbe_number": 55, "onset_of_direct_absorption_at_1_per_μm_eV": 4.91, "onset_above_band_gap_eV": 1.28, "onset_of_direct_absorption_at_10_per_μm_eV": 6.17, "direct_absorption_at_589_nm_per_μm": 0, "efficiency_of_an_ideal_solar_cell_0.5_μm_thick_by_direct_absorption_percent": 0.1}, "structure": {"cell": {"a": 6.157, "c": 27.148}, "sites": [["Rb", "3a", 0, 0, 0], ["Be", "6c", 0, 0, 0.2547], ["Pu", "3b", 0, 0, 0.5], ["Cl", "6c", 0, 0, 0.3257], ["Cl", "18f", 0.0171, 0.3208, 0.7732]], "relaxed_in": "r²SCAN+rVV10", "starting_structure": "a calculated one from the Alexandria database"}, "ground_state": {"method": "r²SCAN+rVV10", "program": "dft", "energy_above_hull_meV_per_atom": 46, "magnetic_order": "ferromagnetic", "kind_of_order_is_decided_in_this_method": false}, "notes_on_the_results": {"notes": ["Every transition is moved up by 2.59 eV, which makes the least direct gap 3.63 eV, as in HSE06. That is also its band gap.", "The transition across r²SCAN+rVV10's least direct gap, at the zone-boundary point k = (0, 0.5, 1), is forbidden or nearly so: its Kane energy 2|p|²/m is under 0.01 eV. No transition at that point up to 3.0 eV higher has a mean Kane energy of 1 eV.", "Direct absorption that is under 1 per μm, but can still matter in a thick piece, begins at the least direct gap of 3.63 eV.", "Some polarisation reaches 1 per μm at 3.70 eV, but from 3.73 to 4.62 eV none does, and only at 4.97 eV do they all. By axis, it is first reached at 4.64 eV across c and 4.89 eV along c. In between, the strongest absorption falls back to 0.00 per μm, at 4.28 eV.", "Up to 11 eV, the mean ε₂, smoothed by 0.1 eV, has peaks of 0.94 at 7.0 eV and 1.9 at 9.1 eV.", "The shift exceeds the gap that it corrects, so the strength of the absorption near the edge is uncertain. Where that absorption is strong, the index is uncertain too, even at long wavelengths. In a magnet one shift for all transitions is crude, and those within an ion's own shell, which colour many such crystals, are missing. Its magnetic order, with its orbitals, has less symmetry than the given structure, and so adds to any difference between polarisations. Domains, or warmth, would average that part out. With Pu, spin–orbit coupling could lower the edge by anything from almost nothing to about 1.2 eV, and no value from this spectrum is corrected for that. If p, d or f levels of Pu form a band edge, spin–orbit coupling mixes them, which can brighten a weak or forbidden transition, though not one that parity forbids, and can shrink the spread between polarisations. r²SCAN+rVV10 misplaces the f levels of Pu, so the transitions from or to them are unreliable.", "The order of its spins splits polarisations that the given structure makes alike, so the spread of the onsets is unsure, and the birefringence may owe something to that order.", "A weaker band lies below the main absorption, and the onset at 1 per μm may be either's.", "The remaining notes are on the crystal's structure and ground state.", "The ground state's moments on plutonium are the spins alone, without the orbital moments that spin–orbit coupling brings. The real moments on plutonium, and their order, may be quite different, or they may vanish.", "The magnetic order is undecided, since the lowest states are too close to rank with confidence.", "The gap depends on the order: in r²SCAN+rVV10 and on the same k-points, another state, with opposed spins and no net moment, has a gap that is 0.05 eV wider.", "A distortion to a lower symmetry strains the crystal by up to 0.3% and shifts atoms by up to 0.01 Å, which is averaged out in the structure that is given."]}, "run_times": {"this_property": ["HSE06 single point, 2 runs (12 atoms, 32 k-points, spin-polarised): 3.3 to 3.6 min each on 16 vCPUs (AMD EPYC).", "PBEsol+U single point, 2 runs (12 atoms, 12 k-points, spin-polarised): 16 s to 1.8 min each on 4 vCPUs (Intel Xeon).", "PBEsol+U search for the lowest filling of the orbitals (12 atoms, 12 k-points, spin-polarised, light settings): 2.3 min on 4 vCPUs (Intel Xeon).", "r²SCAN+rVV10 single point with independent-particle optics, 2 runs (12 atoms, 140 k-points, spin-polarised): 70 s (1 k-point for the optics, 31 empty bands) and 8.7 min (67 empty bands, k·p interpolation between the k-points) on 16 vCPUs.", "Together these used 4.8 vCPU-hours."]}}